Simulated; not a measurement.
{"formula": "NiIrS4", "space_group": "P2_1/c", "property": "band gap", "method": {"name": "HSE06, without phonons or spin–orbit coupling", "program": "dft", "known_error": "In our tests on 44 magnetic insulators of 3d metals, HSE06 missed the measured gap, mostly an edge of absorption, by 0.7 eV on average, and was usually too wide."}, "notes": ["Whether the gap is direct is judged in the zone of the magnetic cell, which is twice as large as the crystal's primitive cell and folds its bands.", "HSE06 can open a false gap in a magnetic chalcogenide, pnictide or intermetallic compound of V, Cr, Fe, Co or Ni that is really a metal, or make a real gap far too wide: in one of our tests three times the measured one.", "HSE06 with spin–orbit coupling isn't set up here for magnets.", "Spin–orbit coupling, which is left out, may change this gap.", "The remaining notes are on the crystal's structure and ground state.", "r²SCAN can give a metal moments that are too large, or that the real one lacks, and can choose the wrong order."], "caution": "The crystal's structure or ground state is in some doubt; see the notes after the results.", "values": {"band_gap_eV": 0.77, "gap_type": "indirect", "least_direct_gap_eV": 0.92, "band_gap_with_spin_orbit_eV": null}, "structure": {"cell": {"a": 5.647, "b": 5.706, "c": 5.761, "beta": 88.29}, "sites": [["Ni", "2a", 0, 0, 0], ["Ir", "2d", 0.5, 0, 0.5], ["S", "4e", 0.1127, 0.1086, 0.396], ["S", "4e", 0.3742, 0.6283, 0.3695]], "relaxed_in": "r²SCAN", "starting_structure": "a calculated one from the Alexandria database"}, "ground_state": {"method": "r²SCAN", "program": "dft", "energy_above_hull_meV_per_atom": 73, "band_gap_eV": 0.0, "band_gap_with_spin_orbit_eV": 0.0, "magnetic_order": "antiferromagnetic"}, "notes_on_the_results": {"notes": ["The structure was relaxed as a metal's, since r²SCAN leaves it no gap.", "The remaining notes are on the crystal's structure and ground state.", "The ground state's bands, in r²SCAN, touch or overlap only slightly, and that functional can close a real gap."]}, "run_times": {"this_property": ["HSE06 single point with band energies, 3 runs (24 atoms, 48 k-points, spin-polarised): from 86 s (bands at 7 k-points) to 1.7 min (bands at 10 k-points) on 32 vCPUs (AMD EPYC), summing to 4.7 min.", "PBEsol+U single point, 2 runs (24 atoms, 8 k-points, spin-polarised): 16 to 20 s each on 4 vCPUs (AMD EPYC).", "PBEsol+U search for the lowest filling of the orbitals (24 atoms, 8 k-points, spin-polarised, light settings): 51 s on 4 vCPUs (AMD EPYC).", "Together these used 2.6 vCPU-hours."]}}